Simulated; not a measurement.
{"step": "Ir(C2H4)2(Cp)* → Ir(C2H4)2* + (Cp)*", "covered_by": "NH*, 14 in the cell, or 7.7 a nm²", "abbreviations": {"Cp": "cyclopentadienyl, C5H5"}, "face": "Ir(211)", "about": "Part of a network of reactions for the thermal atomic layer deposition of Ir on itself. The slab was cut from the crystal at rev-vdW-DF2's lattice (a = 3.859 Å), and is 8.5 Å thick, with its lowest 50% of atoms held. It has (111) terraces three atoms wide, between (100) steps. In rev-vdW-DF2's tests of this slab with Cl, CO and an adatom, a finer k-mesh than the energies' moved an energy of adsorption by up to 0.008 eV (0.4%), a wider cell (where the site was the same) by 0.009 eV (0.5%), and more held layers by 0.02 eV (1.2%), where the percentages are of those energies' mean size.", "method": "Plane-wave PAW DFT in our DFT code. rev-vdW-DF2 made the structures and vibrations, from starts that learned potentials proposed, and r²SCAN+rVV10, optB88-vdW and RPBE are single points on those structures. optB88-vdW is close kin to rev-vdW-DF2, so their agreement shows little. RPBE has no dispersion, so it binds large fragments too weakly, to the slab and to each other. A star marks what is adsorbed. Energies are electronic, with no zero-point energy unless they say so. PET-MAD ran with D3 dispersion. The slab is Ir120, with its lowest 60 atoms held, in a cell of 1.82 nm² by 25 Å, with a dipole correction. Its k-mesh is 2×2 shifted for structures and 2×2 shifted for energies, which are extrapolated from a Gaussian smearing of 0.2 eV. Each energy had a search for lower electronic states. rev-vdW-DF2's also tested for a magnet, and the other methods have spin only where it found one. In a bond or a structure the slab's atoms are marked (s) and the layer's (l), and z is from the slab's highest atom under the layer alone. Atoms count as bonded within 1.22 times the sum of their covalent radii plus 0.1 Å, and hollows of different stacking aren't told apart. Wavenumbers are with the slab held still, so by the reduced mass the stretch of a bond to one of its atoms is too low, by up to about half where that atom is much the lighter. The layer is held still too, so the stretch of a heavy atom's bond to one of its light atoms can be several times too low. The layer's copies are spectators, and whatever the equation names is added to them. Every structure has that same count, which stay whole on the slab but are arranged anew, and its energy is taken against the layer alone, as its own search arranged it, which needn't be the lowest way. What is added can squeeze the spectators into the rest of a small cell, which can cost more than on a wide face at this coverage. Only a metal atom that is added, bare or in a complex, may bond to spectators, and not if one of its ligands is their like. Any other bond to one counts as another species, and so as another step. Whether such a layer would form, or last at a process's temperature, isn't tested here. Each reactant and product is at its lowest found, in a cell of its own with the whole layer. But Ir(C2H4)2(Cp)* was sought by landing the free molecule, so a lower form may lie behind a barrier. A path may pass through such a form, and the values still count from the given one.", "the_layer_alone_in_rev-vdW-DF2": {"copies_by_their_bonds": {"N to 2 Ir": 7, "N to 3 Ir": 7}}, "search": "The learned potential PET-MAD began 32 scans, tried tops in 128 further arrangements of the spectators, and refined the lowest. A further search put DFT's top on the clean face among the spectators. DFT tried only the lowest few paths, and a lower one may exist. Moves between sites, of the spectators too, are taken to be faster than the step.", "known_errors": ["Against 15 barriers of small molecules on Ru, Rh, Ir and NiAl, derived from measurements (three are those of functionals that match molecular beams, one of them RPBE), the mean absolute error was 0.41 eV (46% of the mean size) in rev-vdW-DF2, 0.50 (55%) in r²SCAN+rVV10, 0.35 (39%) in optB88-vdW and 0.16 (18%) in RPBE. On average rev-vdW-DF2 put the 7 from the gas 0.56 eV (77%) too low, the 5 splittings on the surface 0.29 eV (31%) too low and the 3 recombinations 0.28 eV (22%) too high. In rev-vdW-DF2, 29 differences between them of over 0.2 eV (0.87 on average) were 58% off, and 86% had the right sign. So rev-vdW-DF2 missed our pass mark (0.2 eV and 25%, with differences under 50% off and 85% right in sign). RPBE met it. Trends between faces are barely tested. No measured case had a halogen, a precursor or a large ligand, or was on Mo or a silicide.", "In all 26 whole reactions that were checked against tabulated enthalpies (of metal halides, carbonyls and RuO₄), all four methods put the way from the gaseous precursor to the film too far uphill, by a mean 1.6 to 1.9 eV a molecule (47% to 57% of the mean size). Their spread doesn't show this error, and how it's shared among the steps is unknown.", "That check is of clean faces. Among spectators only two values were checked, water's binding among O on Ru and CO's barrier to burning among O on Rh (with 0.44 of a layer, against the measured 0.5), and the mean absolute error was 0.18 eV (20% of the mean size) in rev-vdW-DF2, 0.33 (37%) in r²SCAN+rVV10, 0.18 (21%) in optB88-vdW and 0.27 (30%) in RPBE. These are too few for a pass.", "A lower arrangement may exist. A fragment that is no step's reactant has seldom had such a start.", "Of 161 random states and tops on covered faces, a search twice as long from another seed found one lower by over 0.1 eV for 29 (18%), by 1.12 eV at most, and only a higher one for 25. It found one for 1 of the 2 that had none.", "In 14 random cases with no spin in the narrower cells, VASP's r²SCAN+rVV10 gave the saddles' heights over their two ends within 0.008 eV of this program's on average (1.0% of their mean size), and 0.04 eV at worst."], "outcome": "The top is a saddle that was converged on DFT's forces, with a negative curvature along its mode. DFT relaxations from its two sides gave the structures before and after it. Those could stop at 0.05 eV/Å, so either may be a shelf and no true minimum.", "top_above_the_reactants_eV": {"covered": {"rev-vdW-DF2": 0.2, "r²SCAN+rVV10": 0.19, "optB88-vdW": 0.21, "RPBE": 0.2, "range": "0.02 eV, 10% of their mean size (0.02 eV without RPBE)"}, "clean": {"rev-vdW-DF2": 0.01, "r²SCAN+rVV10": 0.01, "optB88-vdW": 0.03, "RPBE": 0.02}}, "top_above_the_free_molecule_eV": {"covered": {"rev-vdW-DF2": -0.85, "r²SCAN+rVV10": -1.59, "optB88-vdW": -0.64, "RPBE": 2.83, "range": "4.42 eV, 299% of their mean size (0.95 eV without RPBE)", "signs": "differ, but only by RPBE's"}, "clean": {"rev-vdW-DF2": -4.9, "r²SCAN+rVV10": -5.62, "optB88-vdW": -4.7, "RPBE": -2.33}}, "rise_of_the_top_from_the_clean_face_eV": {"rev-vdW-DF2": 4.05, "r²SCAN+rVV10": 4.03, "optB88-vdW": 4.06, "RPBE": 5.16, "range": "1.13 eV, 26% of their mean size (0.03 eV without RPBE)", "signs": "agree"}, "entrance": "PET-MAD pressed the molecule through the layer onto the slab and lifted it off in several ways, and DFT relaxed only the highest point of the lowest one or two, with the height of its centre held and springs that keep its bonds from stretching far, which can raise it. A point whose layer then moved by over 0.8 Å is passed over, so the easiest way in may be lower. It lay 4.3 Å from the slab, and at 0.56 eV against the free molecule in rev-vdW-DF2. It was still 1.8 Å above the layer there, so that energy probably comes from bending the molecule or rearranging the layer, which weren't told apart. It may be a real cost of getting ready to bind, or may be the search's. The layer moved by up to 0.6 Å in that relaxation, so a point further in may lie higher.", "rates": {"about": "By transition-state theory, at kT/h over the highest in free energy of the top and the two sides, with no tunnelling, diffusion or count of equivalent paths. Where two fragments meet, a constant is per site, and is to be multiplied by both coverages. The adsorbate's atoms vibrate harmonically on a rigid slab, with imaginary modes and those under 50 cm⁻¹ raised to that, which understates the entropy of what is loosely bound. They leave out the layer's own vibrations and the entropy of its arrangements. The products apart have no energy here, so no rise to them is counted.", "°C": [200, 300, 400], "forward": {"rev-vdW-DF2_zero_point_change_to_the_top_eV": -0.06, "rev-vdW-DF2_prefactor_over_the_top_at_300_°C_per_s": "1.0e+13", "log10_rate_constant_per_s": {"rev-vdW-DF2": [11.5, 11.8, 12.0], "r²SCAN+rVV10": [11.6, 11.9, 12.2], "optB88-vdW": [11.4, 11.7, 12.0], "RPBE": [11.5, 11.8, 12.0], "range": [0.2, 0.2, 0.2], "range_without_RPBE": [0.2, 0.2, 0.2]}}, "from_the_gas": {"about": "Of an ideal gas that is trapped at every collision, and then either leaves or takes this step, on 15 sites a nm². It assumes a free way to where the path begins, which may be a ready hole in the layer, so the real chance may be orders of magnitude lower.", "collisions_per_site_and_s_at_10_Pa": [4600.0, 4100.0, 3800.0], "log10_chance_per_collision_if_the_way_in_is_free": {"rev-vdW-DF2": [0.0, -0.2, -0.9], "r²SCAN+rVV10": [0.0, 0.0, 0.0], "optB88-vdW": [-0.5, -1.5, -2.3], "RPBE": [-37.3, -32.1, -28.4], "range": [37.3, 32.1, 28.4], "range_without_RPBE": [0.5, 1.5, 2.3]}}}, "in_rev-vdW-DF2": {"apart": {"Ir(C2H4)2(Cp)*": "Ir to 5 Ir; C to 1 Ir (×6)"}, "along_the_path": {"before": {"eV_against_the_top_on_the_structures_mesh": -0.19, "parting_Ir1–C16_Å": 2.26, "bonded": "Ir to 5 Ir; C to 1 Ir (×6)"}, "top": {"eV_against_the_top_on_the_structures_mesh": 0.0, "parting_Ir1–C16_Å": 2.83, "bonded": "Ir to 5 Ir; C to 1 Ir (×6)"}, "after": {"eV_against_the_top_on_the_structures_mesh": -0.14, "parting_Ir1–C16_Å": 3.48, "bonded": "Ir to 5 Ir; C to 1 Ir (×6)"}}, "at_the_top": {"bonds_to_the_slab_Å": {"Ir1–Ir(s)": [2.59, 2.68, 2.74, 2.75, 2.77], "C2–Ir(s)": [2.14], "C11–Ir(s)": [2.15], "C14–Ir(s)": [2.17], "C18–Ir(s)": [2.18], "C20–Ir(s)": [2.17], "C22–Ir(s)": [2.16]}, "own_bonds_Å": {"Ir1–C5": 2.1, "C2–C5": 1.5, "Ir1–C8": 2.1, "C8–C11": 1.5, "C14–C16": 1.47, "C16–C18": 1.47, "C18–C20": 1.45, "C14–C22": 1.45, "C20–C22": 1.48}, "bader_charge_e": -0.54, "bader_charges_e": {"Ir1": 0.27, "C2": -0.1, "C5": -0.1, "C8": -0.1, "C11": -0.1, "C14": -0.09, "C16": -0.08, "C18": -0.08, "C20": -0.1, "C22": -0.1}, "work_function_eV": {"the_layer_alone": 3.64, "with_it": 3.67}, "wavenumbers_cm-1": "111i 71 94 104 128 158 189 197 209 237 247 261 278 387 397 464 470 506 534 543 583 623 675 697 744 761 763 774 778 801 870 879 919 927 934 942 975 1003 1016 1024 1025 1034 1045 1085 1097 1192 1194 1217 1248 1267 1319 1334 1379 1391 1398 1410 2872 2879 2895 2904 2944 2953 2981 2988 3029 3069 3090 3101 3144", "to_the_nearest_spectators_Å": ["H21–H(l) 2.04", "H7–H(l) 2.20", "H10–H(l) 2.24"], "structure_Å": "Ir1 0.00 0.00 0.72; C2 -1.21 -2.22 2.07; H3 -1.22 -3.29 2.32; H4 -1.94 -1.71 2.73; C5 0.13 -1.56 2.12; H6 0.39 -1.16 3.13; H7 0.93 -2.22 1.76; C8 -0.59 1.25 2.30; H9 -0.34 0.81 3.28; H10 0.00 2.18 2.15; C11 -2.06 1.47 2.10; H12 -2.66 0.79 2.72; H13 -2.39 2.50 2.29; C14 3.13 1.86 1.85; H15 2.63 2.76 2.21; C16 2.49 0.54 1.96; H17 1.68 0.40 2.66; C18 3.56 -0.45 1.88; H19 3.44 -1.45 2.30; C20 4.84 0.24 1.84; H21 5.75 -0.19 2.27; C22 4.57 1.69 1.81; H23 5.28 2.45 2.14; Ir(s) -0.43 1.23 -1.70; Ir(s) 0.13 -1.41 -1.66; Ir(s) 1.98 0.36 -0.90; Ir(s) -2.41 0.96 0.04; Ir(s) -1.82 -1.93 0.04; Ir(s) 3.86 2.14 -0.18; Ir(s) 4.38 -0.52 -0.14; H(l) 7.31 0.19 1.01; H(l) 2.66 -3.56 1.58; H(l) -0.46 4.02 0.96"}}, "notes": ["In RPBE the reactant lies above the free molecule at this structure, so barriers and rates from that state mean little there."], "doubts": ["Some of these results are doubtful; see the notes after them."], "notes_on_the_results": {"doubts": ["Ir(C2H4)2(Cp)* has a ring that lies on the surface, and holds its Ir by only one carbon, so it's well on the way to splitting.", "Ir(C2H4)2(Cp)* on the clean face has a ring that lies on the slab, and holds its Ir by only one carbon, so it's well on the way to splitting.", "In rev-vdW-DF2 1 of 5 starts of Ir(C2H4)2(Cp)* on the clean face didn't stay as they were. The lowest of those became Ir(CH2CH)(C2H4)(Cp)* + H*, 0.21 eV above the given state, which may be short-lived.", "On PET-MAD 14 of 112 starts of Ir(C2H4)2(Cp)* on the clean face broke up, so it may split as it lands. Its state is only the lowest that stayed whole."]}, "run_times": ["a search for a fragment's layers with the learned potential PET-MAD (200 atoms): 4,865 s on 16 vCPUs (AMD EPYC).", "anneals by molecular dynamics, and relaxations with a learned potential, and not DFT (148 atoms): 34 s on one shared H100.", "relaxations with a learned potential, and not DFT (148 atoms): 1 s on one shared H100.", "rev-vdW-DF2 relaxation of a slab in our DFT code, 4 runs (148 atoms): 391 to 1,111 s each on 16 vCPUs (AMD EPYC, Intel Xeon).", "rev-vdW-DF2 single point on a slab in our DFT code, with a search for lower electronic states, 3 runs (148 to 171 atoms): 69 to 1,934 s each on 16 vCPUs (AMD EPYC, Intel Xeon).", "a search for a fragment's poses with the learned potential PET-MAD (143 atoms): 3,011 s on 16 vCPUs (Intel Xeon).", "a search for a step's saddles with the learned potential PET-MAD, 3 runs (143 to 171 atoms): 1,462 to 9,884 s each on 16 vCPUs (AMD EPYC, Intel Xeon).", "a search for a fragment's poses among spectators with the learned potential PET-MAD (171 atoms): 2,737 s on 16 vCPUs (AMD EPYC).", "rev-vdW-DF2 search for a saddle and its ends in our DFT code, with the learned potential PET-MAD choosing the steps, 3 runs (171 atoms): 1,295 to 11,482 s each on 16 vCPUs (AMD EPYC, Intel Xeon).", "r²SCAN+rVV10 single point on a slab in our DFT code, with a search for lower electronic states, 2 runs (148 to 171 atoms): 381 to 538 s each on 16 vCPUs (Intel Xeon).", "optB88-vdW single point on a slab in our DFT code, with a search for lower electronic states, 2 runs (148 to 171 atoms): 159 to 261 s each on 16 vCPUs (Intel Xeon).", "RPBE single point on a slab in our DFT code, with a search for lower electronic states, 2 runs (148 to 171 atoms): 83 to 107 s each on 16 vCPUs (AMD EPYC, Intel Xeon).", "rev-vdW-DF2 force constants of an adsorbate by finite differences in our DFT code, 4 runs (171 atoms): 2,009 to 4,742 s each on 16 vCPUs (Intel Xeon)."]}